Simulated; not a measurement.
{"formula": "K2NaLiTe2", "space_group": "Ibam", "property": "spin–orbit splittings at the band edges", "method": {"name": "r²SCAN with spin–orbit coupling", "program": "dft", "known_error": "In our tests on 11 semiconductors with no atom heavier than tellurium, r²SCAN's split-off energies were typically 5% under the measured ones (in Carrier and Wei, arXiv:cond-mat/0403409), while its gaps are usually too narrow, and its spin splittings have had only one test against measurement (Sakano et al., arXiv:1205.3005)."}, "notes": ["The bands, and so the gap, were made self-consistent with spin–orbit coupling, with no atom moved.", "The crystal has an inversion, which with time reversal keeps every level twofold, so no band's spins are split.", "The remaining notes are on the crystal's structure and ground state.", "The gap in r²SCAN+rVV10 is typically 20 to 30% too narrow, by our tests.", "With spin–orbit coupling a gap in r²SCAN+rVV10 is usually too narrow, so it needn't be nearer the real one than the gap without."], "values": {"r²SCAN_gap_without_the_coupling_eV": 2.91, "r²SCAN_gap_with_the_coupling_eV": 2.68, "valence_top_at": "Γ", "conduction_bottom_at": "Γ", "valence_spin_splitting_meV": 0, "valence_spin_splitting_coefficient_α_eV_Å": 0, "conduction_spin_splitting_meV": 0, "conduction_spin_splitting_coefficient_α_eV_Å": 0}, "structure": {"cell": {"a": 6.986, "b": 15.762, "c": 6.945}, "sites": [["K", "8j", 0.2474, 0.1707, 0], ["Na", "4a", 0, 0, 0.25], ["Li", "4b", 0.5, 0, 0.25], ["Te", "8j", 0.231, 0.3938, 0]], "relaxed_in": "r²SCAN+rVV10", "starting_structure": "a calculated one from the Alexandria database"}, "ground_state": {"method": "r²SCAN+rVV10", "program": "dft", "energy_above_hull_meV_per_atom": 16, "magnetic_order": "none"}, "notes_on_the_results": {"notes": ["Without the coupling, the valence edge at Γ has three levels within 227 meV. With it, the second pair of levels there lies 143 meV lower than the first, and the third 626 meV lower. The closest fit to one threefold level has a split-off energy of 519 meV. That doesn't count as a value, since without the coupling another level lies 463 meV lower, and the coupling here may be strong enough to mingle the two.", "Without the coupling, the conduction edge isn't a threefold level that lies clear of the other bands, so it gets no split-off energy."]}, "run_times": {"this_property": ["r²SCAN single point, 2 runs (12 atoms): 12 s (32 k-points) and 23 s (120 k-points) on 4 vCPUs (Intel Xeon).", "r²SCAN single point with band energies (12 atoms, 32 k-points, bands at 60 k-points): 11 s on 16 vCPUs (Intel Xeon).", "r²SCAN single point with band energies (12 atoms, 32 k-points, bands at 15 k-points): 16 s on 4 vCPUs (Intel Xeon).", "r²SCAN+SOC single point with band energies (12 atoms, 32 k-points, with a search for the band edges over many further k-points): 20 s on 16 vCPUs (Intel Xeon).", "Together these used 12 vCPU-minutes."]}}